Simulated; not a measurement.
{"subject": "Diffusion of one B adatom on Au(100)", "series": ["Adatoms on Au(100), in which the adatom changes", "B adatoms on metals' fcc (100) faces, in which the substrate's metal changes"], "substrate": "The cell has Au₈₀ and one adatom, in 11.60 × 11.60 Å at 90°, and is 23.7 Å high. It was cut from the fcc crystal (a = 4.101 Å in r²SCAN+rVV10), with close-packed rows along x, and its lowest 32 atoms are held. The clean slab was relaxed in each semilocal method, also from one random shake, which found nothing lower by over 0.02 eV. No other reconstruction was tried, whatever the real face does.", "method": {"r²SCAN+rVV10": "Plane-wave PAW in the DFT code, with a cutoff of 450 eV (the middle of a smooth one), 3 × 3 k-points centred on Γ, Gaussian smearing of 0.15 eV extrapolated to zero, and a dipole correction. Sites and saddles were run without spin, unless a test of each found a lower magnetic state. Each site and saddle is converged to 0.03 eV/Å on DFT's own forces, and each saddle's DFT curvature along its path is negative or nearly zero, unless a doubt says otherwise. Forces had an SCF tolerance of 1e-6 eV an atom, which is looser than the default. Each energy had the default, and the program's search for lower electronic states.", "PBEsol": "Converged in the same way at its own lattice constant (-0.4%), with a cutoff of 420 eV. Its points began at r²SCAN+rVV10's, and it had no search of its own for other sites or paths.", "RPBE": "Converged in the same way at its own lattice constant (+2.4%), with a cutoff of 420 eV. Its points began at r²SCAN+rVV10's, and it had no search of its own for other sites or paths.", "search": "The learned potential PET-MAD-S v1.6.0, corrected to this case's 10 r²SCAN+rVV10 points, proposed the structures. From 5 unlike places it found 1 site and traced 2 paths between sites. Exchange with the surface's atoms isn't covered. Every energy here is DFT's, but which sites a saddle joins, and the stability of each point in other directions, rest on that corrected potential.", "left_out": "The energies have no zero-point or thermal part, and no spin–orbit coupling. The cell is neutral, and the surface has no defects but those named."}, "known_errors": ["Against 87 measured barriers on flat faces, mostly of metals, r²SCAN+rVV10's median error is 26% (0.08 eV), more often too high than too low, which misses our mark of 20%. Between cases that share an adatom or a substrate and differ by over 0.1 eV, it has the right order in 169 of 186 pairs, with a mean error of 47% of the mean difference. The measurements have errors too, and those of different laboratories sometimes differ severalfold. On the 67 that all three have, the median errors are 25% in r²SCAN+rVV10, 26% in PBEsol and 19% in RPBE.", "Against 26 measured adsorption energies of metal atoms, nearly all on metals, r²SCAN+rVV10's median error is 26% (0.53 eV; always guessing the measured median gives 15%), and it binds too strongly in 21. That misses our mark of 10%.", "A harder search from other starts, begun on another potential, was made for 24 random cases of this sort. It changed none of 31 barriers by over 0.03 eV, and 2 more had a value in only one of the searches. Rearranged structures are only met by chance, and it met one over 0.1 eV below the usual search's lowest in 1 of those cases. In one its lowest site was 1.6 eV (20%) higher.", "In 15 random cases on flat metals, two more layers with a finer k-mesh and more vacuum changed barriers by a mean of 0.01 eV (2% of their mean size) and at most 0.03 eV, and adsorption energies by a mean of 0.04 eV (1% or less of their mean size) and at most 0.14 eV. In 1 case the larger cell gave no barrier. In one more the two cells' lowest sites were unlike structures, 2.8 eV apart.", "In 11 random cases on flat metals, a wider cell changed barriers by a mean of 0.01 eV (3% of their mean size) and at most 0.07 eV, and adsorption energies by a mean of 0.04 eV (1% of their mean size) and at most 0.11 eV. In one more the two cells' lowest sites were unlike structures, 1.1 eV apart."], "meanings": "An adsorption energy is from the clean slab and the free atom, and is negative where the atom binds. A barrier for hopping is the highest saddle on the lowest route that was found from the adatom's lowest site to a copy of it, less that site's energy. A structure counts as rearranged, and not as a site, if an atom of the slab has left its place, or if the adatom lies over 2 Å below where it would touch the slab from above (by covalent radii).", "energies_eV": {"barrier for hopping, in the easiest direction": {"r²SCAN+rVV10": 0.831, "PBEsol": 0.923, "RPBE": 0.644}, "adsorption energy": {"r²SCAN+rVV10": -5.483, "PBEsol": -6.087, "RPBE": -5.043}}, "agreement_between_methods": ["The barrier for hopping spans 0.279 eV among these 3 methods, or 35% of their mean size.", "The adsorption energy spans 1.044 eV among these 3 methods, or 19% of their mean size.", "They agree on the sign of each energy that more than one of them gives."], "rates_per_second": {"about": "At 25, 100, 250 and 400 °C, for crossing one copy of that saddle from the site that its barrier counts from, by transition-state theory with no tunnelling or recrossing. The prefactors haven't been checked against measurements, and an error of 0.1 eV in a barrier changes a rate 49-fold at 25 °C and 5.6-fold at 400 °C.", "hopping, in the easiest direction": {"prefactor": "6.2e12, 7.8e12, 1.1e13, 1.4e13 (assumed to be kT/h, so these rates may be tenfold off or more)", "r²SCAN+rVV10": "5.6e-2, 4.6e1, 1.1e5, 8.4e6", "PBEsol": "1.6e-3, 2.7e0, 1.4e4, 1.7e6", "RPBE": "8.1e1, 1.6e4, 6.8e6, 2.1e8", "fastest_over_slowest": "5.2e4, 5.9e3, 4.9e2, 1.2e2"}}, "routes_in_r²SCAN+rVV10": {"barrier for hopping, in the easiest direction": "Routes of this height span the whole plane. On the corrected potential one of them has 1 move, of 2.9 Å, and advances by (0.0, -2.9) Å."}, "sites_and_saddles_in_r²SCAN+rVV10": {"lowest site": {"place": "a fourfold hollow", "nearest_neighbours_A": "4 Au at 2.13, 1 Au at 2.35", "height_over_the_clean_slab's_outermost_atom_A": 0.24, "most_displaced_atom_of_the_slab": "Au, by 0.13 Å", "adatom's_Bader_charge_e": 0.45, "adatom's_Hirshfeld_moment_muB": 0.0, "change_in_the_work_function_eV": 0.02, "atoms_around_the_adatom_A": "B 0.00 0.00 0.00; Au 1.50 1.50 -0.14; Au -1.50 -1.50 -0.14; Au 1.50 -1.50 -0.14; Au -1.50 1.50 -0.14; Au 0.00 0.00 -2.35; Au -2.89 0.00 -2.28; Au 0.00 -2.89 -2.28; Au 2.90 0.00 -2.28; Au 0.00 2.90 -2.28"}, "saddle of the hop": {"energy_over_the_lowest_site_eV": 0.831, "place": "beneath the surface", "nearest_neighbours_A": "1 Au at 2.01, 1 Au at 2.02, 1 Au at 2.13, 1 Au at 2.14", "height_over_the_clean_slab's_outermost_atom_A": -0.46, "most_displaced_atom_of_the_slab": "Au, by 0.58 Å", "adatom's_Bader_charge_e": 0.76, "adatom's_Hirshfeld_moment_muB": 0.0, "change_in_the_work_function_eV": -0.01, "adatom's_rough_share_of_the_motion_along_the_path": 0.22, "atoms_around_the_adatom_A": "B 0.00 0.00 0.00; Au 1.79 0.03 0.92; Au -1.80 0.02 0.90; Au 0.00 -1.44 -1.57; Au -0.01 1.46 -1.56; Au 1.48 -2.86 0.46; Au -1.49 -2.87 0.46; Au 1.48 2.90 0.46; Au -1.49 2.90 0.46; Au 2.90 -1.42 -1.58; Au 2.90 1.45 -1.57; Au -2.91 -1.42 -1.58; Au -2.91 1.45 -1.57; Au 1.45 0.01 -3.63; Au -1.46 0.01 -3.63"}}, "clean_surface": {"work_function_eV": {"r²SCAN+rVV10": 5.12, "PBEsol": 5.16, "RPBE": 4.89}, "top_layer's_d_band_centre_from_the_Fermi_level_eV": {"r²SCAN+rVV10": {"Au": -3.55}}}, "free_atom": {"moment_muB": {"r²SCAN+rVV10": 1.0, "PBEsol": 1.0, "RPBE": 1.0}}, "notes_on_the_results": {"doubts": ["The saddle of the hop lies beneath the surface."]}, "run_times": ["r²SCAN+rVV10 relaxation of a bulk metal in the DFT code (1 atoms): 8 s on 8 vCPUs (AMD EPYC).", "r²SCAN+rVV10 relaxation of a clean slab (80 atoms): 464 s on 16 vCPUs (AMD EPYC).", "search for sites and paths on the learned potential PET-MAD-S v1.6.0 (81 atoms): 205 s on 8 vCPUs (AMD EPYC).", "r²SCAN+rVV10 single points that steer the search in the DFT code, 2 runs (81 atoms): 12 to 14 s each on one H100.", "search for sites and paths on the learned potential PET-MAD-S v1.6.0, corrected to the DFT points so far, 3 runs (81 atoms): 96 to 224 s each on 8 vCPUs (AMD EPYC, Intel Xeon).", "r²SCAN+rVV10 points that settle a minimum, and its search for lower states, in the DFT code (81 atoms): 55 s on one H100.", "r²SCAN+rVV10 points that settle a saddle, and its search for lower states, in the DFT code (81 atoms): 57 s on one H100.", "r²SCAN+rVV10 single point of a clean slab, with the search for lower states, in the DFT code (80 atoms): 709 s on 16 vCPUs (Intel Xeon).", "r²SCAN+rVV10 states of a free atom in the DFT code (1 atoms): 117 s on 8 vCPUs (AMD EPYC).", "PBEsol relaxation of a bulk metal in the DFT code (1 atoms): 7 s on 8 vCPUs (AMD EPYC).", "PBEsol relaxation of a clean slab, 2 runs (80 atoms): 29 to 380 s each on 16 vCPUs (AMD EPYC, Intel Xeon).", "PBEsol single point of a clean slab, with the search for lower states, in the DFT code (80 atoms): 315 s on 16 vCPUs (Intel Xeon).", "PBEsol states of a free atom in the DFT code (1 atoms): 43 s on 8 vCPUs (AMD EPYC).", "PBEsol points that settle a minimum, and its search for lower states, in the DFT code (81 atoms): 62 s on one H100.", "PBEsol points that settle a saddle, and its search for lower states, in the DFT code (81 atoms): 37 s on one H100.", "RPBE relaxation of a bulk metal in the DFT code (1 atoms): 7 s on 8 vCPUs (AMD EPYC).", "RPBE relaxation of a clean slab, 2 runs (80 atoms): 28 to 1,158 s each on 16 vCPUs (AMD EPYC, Intel Xeon).", "RPBE single point of a clean slab, with the search for lower states, in the DFT code (80 atoms): 595 s on 16 vCPUs (Intel Xeon).", "RPBE states of a free atom in the DFT code (1 atoms): 189 s on 8 vCPUs (Intel Xeon).", "RPBE points that settle a minimum, and its search for lower states, in the DFT code (81 atoms): 31 s on one H100.", "RPBE points that settle a saddle, and its search for lower states, in the DFT code (81 atoms): 41 s on one H100."]}